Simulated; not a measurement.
{"formula": "LaTaO4", "space_group": "P2_1/c", "property": "Bader charges", "method": {"name": "r²SCAN, with Bader's analysis of the density", "program": "our DFT code", "known_error": "In our tests on over 100 crystals, our DFT code's and VASP's mean charges of an element differed by 0.01 e in the median, and by about 0.3 e at most, in perchlorates, where our DFT code's match a calculation with all the electrons."}, "notes": ["A Bader charge is not an oxidation state: in a salt it's usually smaller, and in an alloy it also counts how the atoms share the space.", "Our own script averages the atoms' charges, and gives any maximum of the density on a bond between two like atoms of a non-metal or metalloid to those atoms.", "The values leave out spin–orbit coupling.", "The remaining notes are on the crystal's structure and ground state.", "A crystal with this formula and space group has been made, but this one began from another, predicted structure, and needn't have the same arrangement of atoms.", "In a wide-gap oxide of Ti, V, Nb, Ta, Mo or W, the gap in r²SCAN is typically 0 to 15% below the measured edge of absorption, by our tests."], "caution": "The crystal's structure or ground state is in some doubt; see the notes after the results.", "structure": {"cell": {"a": 5.831, "b": 5.217, "c": 5.747, "beta": 104.73}, "sites": [["La", "2a", 0, 0, 0], ["Ta", "2d", 0.5, 0, 0.5], ["O", "4e", 0.1806, 0.1347, 0.3989], ["O", "4e", 0.3918, 0.7428, 0.7184]], "relaxed_in": "r²SCAN", "starting_structure": "a calculated one from the Alexandria database"}, "values": {"mean_charges_e": {"La": 2.21, "Ta": 3.04, "O": -1.31}, "mean_basin_volumes_Å3": {"La": 18.8, "Ta": 9.2, "O": 14.2}}, "ground_state": {"method": "r²SCAN", "program": "our DFT code", "energy_above_hull_meV_per_atom": 110, "magnetic_order": "none"}, "notes_on_the_results": {"notes": ["The remaining notes are on the crystal's structure and ground state.", "The crystal lies 110 meV per atom above another structure of this formula, a measured one (COD 1528966) in space group P2_1/c too but with its atoms arranged differently."]}, "run_times": {"this_property": ["Our DFT code, r²SCAN single point with Bader charges (12 atoms, 240 k-points): 24 s on 4 vCPUs (AMD EPYC)."]}}